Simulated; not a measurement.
{"formula": "AgAlS2", "space_group": "P3m1", "property": "orbital make-up of the electronic states", "method": {"name": "r²SCAN, with Löwdin's projections of the states", "program": "our DFT code", "known_error": "In our tests on 61 crystals, our DFT code and VASP agreed within 0.05 eV on a centre and 1 point on a share nine times in ten, but another choice of orbitals often changes a share by 10 to 60% of itself, and typically moves a centre by 0.1 eV, or by 0.3 for an early metal's d and 0.7 for a metal's p."}, "notes": ["Our DFT code projects the states on free atoms' orbitals, made orthogonal by Löwdin's method, and our own script averages over energy, so counts and shares are approximate.", "A shell's centre is the mean energy of the middle 80% of its filled states, over all its element's atoms, and its marks are the means around their 10% and 90% points. Its count includes its share of the bonds, so a formally empty shell has one too.", "Energies are from the valence-band top, and states are counted down to −12 eV, or −17 for Al 3p and S 3p. A shell may have gaps between its marks, so its centre is a mean and needn't be a level. Weight in a distant band can pull a mark far out, and the centre too.", "The shares of the highest filled and the lowest empty state are means over any states that are degenerate with them. Those within 0.3 eV can differ, since a flatter band nearby can outweigh that state.", "The remaining notes are on the crystal's structure and ground state.", "The measured crystal that matches it was made under high pressure, and may be only metastable at normal pressure.", "A real form can lie above another if it is made at high pressure or temperature. DFT can also misrank two forms, as r²SCAN puts rutile above anatase, and hcp Co above bcc.", "r²SCAN puts Cu's and Ag's filled d levels too high, so such a compound's gap is typically 0.6 to 1.1 eV too narrow, and can close."], "caution": "Some of these results are doubtful; see the notes after them.", "values": {"filled_shells": {"Ag 4d": {"electrons_per_atom": 9.8, "centre_eV": -3.01, "lower_mark_eV": -4.2, "upper_mark_eV": -1.4}, "Al 3p": {"electrons_per_atom": 1.7, "centre_eV": null, "lower_mark_eV": null, "upper_mark_eV": -1.5}, "S 3p": {"electrons_per_atom": 4.8, "centre_eV": -2.77, "lower_mark_eV": -5.6, "upper_mark_eV": -0.5}}, "shares_within_0.3_eV_of_the_valence_band_top_percent": {"S 3p": 78, "Ag 4d": 16, "Al 3p": 3, "the rest": 3}, "shares_within_0.3_eV_of_the_conduction_band_bottom_percent": {"S 3p": 14, "Al 3p": 5, "Ag 4d": 1, "the rest": 80}, "shares_of_the_highest_filled_state_percent": {"S 3p": 83, "Ag 4d": 12, "Al 3p": 4, "the rest": 2}, "shares_of_the_lowest_empty_state_percent": {"Ag 4d": 4, "S 3p": 4, "Al 3p": 1, "the rest": 91}}, "structure": {"cell": {"a": 3.518, "c": 6.852}, "sites": [["Ag", "1a", 0, 0, 0], ["Al", "1b", "1/3", "2/3", 0.4651], ["S", "1a", 0, 0, 0.6461], ["S", "1c", "2/3", "1/3", 0.2613]], "relaxed_in": "r²SCAN", "starting_structure": "a measured one from the Crystallography Open Database"}, "ground_state": {"method": "r²SCAN", "program": "our DFT code", "energy_above_hull_meV_per_atom": 74, "magnetic_order": "none"}, "notes_on_the_results": {"notes": ["Part of Al 3p lies far down, among the s bands, which pull its lower mark down to −13.3 eV, and can pull its centre too, which comes out at −6.92 eV, so neither is given as a value.", "The rest of the states lies in shells that aren't named, such as most elements' outer s, or in no orbital, as between the atoms. At the conduction-band bottom it is so large that the named shells are a poor description. Most metals' empty p shells aren't projected on, so their neighbours' counts and shares take in part of that weight.", "The remaining notes are on the crystal's structure and ground state.", "The crystal lies 74 meV per atom above another structure of this formula, a measured one (COD 1509153) in space group I-42d."]}, "run_times": {"this_property": ["Our DFT code, r²SCAN single point with density of states (4 atoms, 256 k-points, 2,592-point k-mesh for the density of states): 13 s on 4 vCPUs (AMD EPYC)."]}}